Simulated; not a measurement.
{"material": "amorphous Al₀.₉Ca₀.₁O₁.₄₅ on GaN", "family": "amorphous insulators on GaN and silicon carbide", "design": {"channel": "GaN", "host": "Al", "guest": "Ca", "share": 0.1, "nitrogen": 0}, "what": "one cell of amorphous Al₀.₉Ca₀.₁O₁.₄₅", "formula": "Al46Ca5O74", "method": "Quenched from the melt with the learned potential PET-MAD, which also gave the vibrations, and relaxed with its cell in r²SCAN (our DFT code). The gap with vibrations is from one snapshot, so its difference from the gap at rest is noisy. A gap is at Γ. It passes over one filled level for every 20 anions, and up to as many empty ones that are spread over fewer than ten atoms. Our DFT code is version 0.2.0, and VASP is version 6.6.1, in our patched build r10. PET-MAD gives forces in two ways, as the gradient of its energy and by a quicker direct prediction, which needn't agree with it. This cell was quenched with the gradient, and the glasses in the method's own check against measurements with the direct forces. The optical permittivity is from r²SCAN in VASP.", "check_against_measurements": {"summary": "Barriers for holes were compared with 18 photoemission values from three groups, mostly of simple oxides on GaN. A change of insulator within one group's values was 0.63 eV off, against 1.03 eV for predicting no change, but among the metal oxides alone it was hardly better than predicting no change. Barriers for electrons failed the same check (1.6 eV off, no better than no change), and oxynitrides, the interface's own dipole and the other properties are unchecked.", "properties": {"barrier for holes": {"bar": "missed, with an error in a change of 0.63 eV, where 0.5 was allowed and predicting no change gives 1.03", "least_change_taken_as_resolved": "0.65 eV"}}, "failed": {"barrier for electrons": "an error in a change of 1.63 eV, against a bar of 0.50 and 1.60 for predicting no change"}}, "known_limit": "Against 12 measured cases on GaN and SiC, ten of this method's conduction edges were within about 0.8 eV, as often high as low. MgO's was about 3 eV too low, and that of an oxide of Al and Ti 1.5 eV too high. So a change in the barrier for electrons between insulators was no better than predicting none.", "caveats": ["By our own rule, a cell is partly crystallised if its cations' strongest Bragg peak is over half a perfect crystal's. Glassy ones have 0.15 to 0.4 of it, and some lie between.", "The hybrid's gaps of these glasses can miss those of real films by about 2 eV either way. Silica's is 9.9 eV against a measured 8.9 (Afanas'ev and Stesmans, 2000), and MgO's barriers on GaN are 2.3 eV for holes and 0.1 for electrons, against a measured 1.2 and 2.8 (Supardan and colleagues, 2019)."], "quench_ps": 13.8, "partly_crystallised": false, "density_g_cm3": 3.056, "optical_permittivity_zz": 2.784, "gap_ev": {"r2scan": 4.516, "hse06": 5.6, "dielectric_dependent_pbe0": 7.429, "dielectric_dependent_pbe0_with_vibrations": 7.094}, "cations": {"Al": {"anions_around": 4.565, "median_bond_angstrom": 1.805}, "Ca": {"anions_around": 6.6, "median_bond_angstrom": 2.362}}, "largest_force_left_ev_angstrom": 0.025, "structure_from_learned_potential": {"lattice_angstrom": [[11.365, 0.0, 0.0], [0.0, 11.365, 0.0], [0.0, 0.0, 11.365]], "sites_fractional": [["O", 0.1464, 0.0227, 0.247], ["O", 0.979, 0.6769, 0.9117], ["O", 0.9138, 0.3932, 0.1956], ["O", 0.1813, 0.7909, 0.9817], ["Al", 0.8612, 0.5365, 0.4688], ["O", 0.3794, 0.8367, 0.3393], ["Al", 0.5486, 0.6697, 0.8147], ["O", 0.3022, 0.8923, 0.5649], ["Al", 0.076, 0.6587, 0.557], ["O", 0.4274, 0.1171, 0.9317], ["O", 0.5376, 0.2007, 0.3969], ["O", 0.3235, 0.9468, 0.809], ["Al", 0.3277, 0.7654, 0.4651], ["O", 0.5865, 0.9504, 0.9341], ["Al", 0.8631, 0.4089, 0.6991], ["O", 0.566, 0.5032, 0.5019], ["Al", 0.8038, 0.3305, 0.2902], ["Al", 0.386, 0.8337, 0.6888], ["Al", 0.9577, 0.528, 0.9381], ["Al", 0.8952, 0.711, 0.2457], ["Al", 0.5616, 0.168, 0.6212], ["Ca", 0.5738, 0.7784, 0.3077], ["Al", 0.7467, 0.9759, 0.9163], ["Al", 0.6652, 0.1097, 0.4088], ["O", 0.269, 0.2174, 0.161], ["Al", 0.6412, 0.4485, 0.6381], ["Al", 0.8722, 0.1145, 0.1414], ["O", 0.0083, 0.1929, 0.1178], ["Al", 0.1589, 0.6781, 0.3], ["O", 0.4125, 0.3987, 0.3388], ["O", 0.3448, 0.0661, 0.3692], ["Al", 0.6242, 0.2955, 0.1308], ["O", 0.7889, 0.5103, 0.6062], ["O", 0.1734, 0.3702, 0.5318], ["Ca", 0.2361, 0.6377, 0.8597], ["O", 0.7907, 0.1907, 0.3759], ["Al", 0.0438, 0.4756, 0.1959], ["Al", 0.5358, 0.215, 0.8791], ["O", 0.9205, 0.0401, 0.2691], ["O", 0.0141, 0.5315, 0.4985], ["O", 0.4946, 0.5937, 0.1887], ["O", 0.9442, 0.7316, 0.5787], ["Al", 0.7163, 0.745, 0.042], ["Al", 0.9593, 0.0896, 0.8716], ["O", 0.6041, 0.0044, 0.3171], ["O", 0.7278, 0.3788, 0.7705], ["O", 0.9312, 0.0694, 0.5481], ["O", 0.5224, 0.9122, 0.6914], ["O", 0.2199, 0.0577, 0.0132], ["O", 0.4366, 0.7241, 0.5772], ["O", 0.1585, 0.6065, 0.6758], ["Al", 0.4845, 0.0982, 0.2842], ["Al", 0.4351, 0.571, 0.5453], ["O", 0.3571, 0.4893, 0.658], ["O", 0.7759, 0.2345, 0.1521], ["O", 0.8036, 0.6657, 0.1335], ["O", 0.3605, 0.6111, 0.4135], ["O", 0.4042, 0.7262, 0.8004], ["O", 0.0547, 0.4556, 0.0383], ["Al", 0.6385, 0.8317, 0.6182], ["O", 0.9562, 0.2481, 0.9127], ["Al", 0.7075, 0.3852, 0.9254], ["Al", 0.2036, 0.4563, 0.6516], ["Al", 0.5077, 0.8983, 0.0686], ["O", 0.0394, 0.946, 0.8977], ["Al", 0.0241, 0.9175, 0.2502], ["Ca", 0.2804, 0.1835, 0.7498], ["O", 0.6342, 0.8415, 0.1301], ["Al", 0.2017, 0.9363, 0.9182], ["O", 0.5577, 0.525, 0.75], ["O", 0.1834, 0.8194, 0.2285], ["O", 0.4165, 0.122, 0.61], ["O", 0.9383, 0.8313, 0.3531], ["O", 0.8379, 0.4383, 0.9823], ["O", 0.8213, 0.653, 0.38], ["O", 0.6814, 0.0817, 0.5611], ["Ca", 0.2583, 0.2731, 0.3647], ["O", 0.6749, 0.7977, 0.4724], ["Al", 0.0407, 0.308, 0.7931], ["Al", 0.2663, 0.7501, 0.1093], ["Al", 0.3839, 0.5387, 0.2779], ["Al", 0.8375, 0.7883, 0.4754], ["O", 0.8766, 0.3966, 0.4116], ["O", 0.5039, 0.1959, 0.1542], ["O", 0.7922, 0.8814, 0.6249], ["Al", 0.316, 0.0436, 0.525], ["Al", 0.1472, 0.1306, 0.1329], ["O", 0.1925, 0.1193, 0.5683], ["Al", 0.485, 0.001, 0.8197], ["O", 0.1287, 0.417, 0.3066], ["O", 0.401, 0.5311, 0.9321], ["Al", 0.8094, 0.0311, 0.6368], ["O", 0.6518, 0.3684, 0.2806], ["O", 0.4086, 0.9994, 0.1612], ["O", 0.9697, 0.4633, 0.7966], ["Al", 0.0501, 0.1717, 0.5921], ["Al", 0.9378, 0.328, 0.0525], ["O", 0.6087, 0.6607, 0.9606], ["Al", 0.976, 0.819, 0.9798], ["O", 0.1704, 0.7209, 0.4483], ["O", 0.1852, 0.3646, 0.7774], ["Al", 0.5508, 0.3622, 0.4074], ["O", 0.8504, 0.049, 0.0059], ["O", 0.9674, 0.8376, 0.1312], ["Ca", 0.8524, 0.7288, 0.7507], ["O", 0.6598, 0.728, 0.7294], ["Al", 0.3708, 0.135, 0.0763], ["O", 0.8254, 0.0448, 0.7912], ["O", 0.4002, 0.7931, 0.0586], ["O", 0.0683, 0.1458, 0.7597], ["Al", 0.5153, 0.5588, 0.0417], ["O", 0.0269, 0.6241, 0.2419], ["O", 0.4427, 0.3093, 0.8079], ["Al", 0.2908, 0.9469, 0.2723], ["Al", 0.9261, 0.1251, 0.4004], ["O", 0.9589, 0.2984, 0.6502], ["O", 0.8076, 0.8302, 0.9364], ["O", 0.2603, 0.6128, 0.1966], ["Al", 0.4266, 0.4566, 0.7972], ["O", 0.038, 0.2241, 0.4298], ["O", 0.5992, 0.311, 0.5763], ["O", 0.5819, 0.1196, 0.7691], ["O", 0.6555, 0.2429, 0.9664], ["O", 0.6029, 0.4303, 0.0381], ["Al", 0.0447, 0.3864, 0.4384]]}, "structure_after_r2scan": {"lattice_angstrom": [[10.917, -0.234, 0.418], [-0.234, 11.892, 0.154], [0.418, 0.154, 11.011]], "sites_fractional": [["O", 0.0993, 0.0454, 0.2855], ["O", 0.9543, 0.6707, 0.9096], ["O", 0.9588, 0.3806, 0.1855], ["O", 0.1486, 0.7812, 0.9933], ["Al", 0.878, 0.5504, 0.4676], ["O", 0.3954, 0.8317, 0.3313], ["Al", 0.54, 0.6653, 0.8114], ["O", 0.3091, 0.8956, 0.5713], ["Al", 0.0775, 0.6582, 0.566], ["O", 0.4275, 0.1275, 0.9251], ["O", 0.5639, 0.1485, 0.4196], ["O", 0.3292, 0.9455, 0.8129], ["Al", 0.3308, 0.7699, 0.4678], ["O", 0.5807, 0.9608, 0.922], ["Al", 0.8622, 0.3934, 0.6935], ["O", 0.57, 0.5166, 0.5088], ["Al", 0.8259, 0.3351, 0.2948], ["Al", 0.3888, 0.8386, 0.6982], ["Al", 0.9642, 0.5229, 0.9278], ["Al", 0.8772, 0.7009, 0.2318], ["Al", 0.5806, 0.1619, 0.5882], ["Ca", 0.5753, 0.7155, 0.3005], ["Al", 0.7444, 0.9692, 0.9131], ["Al", 0.7156, 0.0906, 0.3888], ["O", 0.2529, 0.2159, 0.155], ["Al", 0.6377, 0.4451, 0.6414], ["Al", 0.8179, 0.0927, 0.1625], ["O", 0.9788, 0.1647, 0.1396], ["Al", 0.1031, 0.6896, 0.3306], ["O", 0.4081, 0.4019, 0.3656], ["O", 0.3549, 0.0546, 0.3708], ["Al", 0.6196, 0.3042, 0.1433], ["O", 0.7955, 0.4904, 0.5998], ["O", 0.158, 0.3942, 0.5367], ["Ca", 0.2233, 0.6289, 0.8809], ["O", 0.8316, 0.1989, 0.3645], ["Al", 0.0741, 0.4923, 0.1683], ["Al", 0.549, 0.2231, 0.8631], ["O", 0.8758, 0.0084, 0.2975], ["O", 0.0486, 0.5675, 0.4432], ["O", 0.4541, 0.5766, 0.1935], ["O", 0.9198, 0.6855, 0.5755], ["Al", 0.6926, 0.7448, 0.04], ["Al", 0.9658, 0.0771, 0.8762], ["O", 0.6644, 0.0556, 0.2419], ["O", 0.7163, 0.3737, 0.7753], ["O", 0.9674, 0.0712, 0.5299], ["O", 0.5351, 0.9145, 0.6861], ["O", 0.2157, 0.0435, 0.0364], ["O", 0.4446, 0.733, 0.5763], ["O", 0.1433, 0.6019, 0.6887], ["Al", 0.5088, 0.0971, 0.281], ["Al", 0.4348, 0.584, 0.5554], ["O", 0.35, 0.5004, 0.6715], ["O", 0.7751, 0.2481, 0.1488], ["O", 0.7529, 0.6675, 0.1512], ["O", 0.351, 0.6131, 0.4292], ["O", 0.396, 0.7252, 0.806], ["O", 0.0948, 0.5067, 0.0089], ["Al", 0.6388, 0.8325, 0.6036], ["O", 0.9598, 0.2321, 0.9234], ["Al", 0.7078, 0.3879, 0.9342], ["Al", 0.1929, 0.4611, 0.6646], ["Al", 0.494, 0.9088, 0.0586], ["O", 0.0449, 0.9428, 0.9058], ["Al", 0.0075, 0.9147, 0.2579], ["Ca", 0.2859, 0.1886, 0.7607], ["O", 0.5969, 0.8297, 0.1266], ["Al", 0.2167, 0.9243, 0.9409], ["O", 0.5557, 0.526, 0.7547], ["O", 0.1738, 0.8602, 0.2337], ["O", 0.4293, 0.1, 0.6362], ["O", 0.9656, 0.7976, 0.359], ["O", 0.8481, 0.4244, 0.9907], ["O", 0.8046, 0.6469, 0.3799], ["O", 0.7134, 0.0707, 0.5493], ["Ca", 0.2751, 0.255, 0.3573], ["O", 0.6769, 0.8117, 0.4495], ["Al", 0.0377, 0.2951, 0.7925], ["Al", 0.2375, 0.766, 0.1245], ["Al", 0.3313, 0.5272, 0.2991], ["Al", 0.8346, 0.7756, 0.4716], ["O", 0.9016, 0.4162, 0.4041], ["O", 0.4878, 0.2131, 0.1784], ["O", 0.8134, 0.8738, 0.6031], ["Al", 0.3252, 0.0426, 0.5357], ["Al", 0.1288, 0.1232, 0.1438], ["O", 0.2204, 0.1487, 0.5551], ["Al", 0.4898, 0.0198, 0.7946], ["O", 0.1775, 0.4431, 0.2808], ["O", 0.3849, 0.5202, 0.9427], ["Al", 0.8383, 0.0188, 0.6221], ["O", 0.6631, 0.3685, 0.2944], ["O", 0.4241, 0.0113, 0.1612], ["O", 0.9723, 0.4464, 0.788], ["Al", 0.0645, 0.1844, 0.5795], ["Al", 0.9168, 0.2944, 0.0642], ["O", 0.593, 0.6552, 0.9601], ["Al", 0.9794, 0.8091, 0.9814], ["O", 0.1678, 0.7491, 0.4652], ["O", 0.1879, 0.3566, 0.7824], ["Al", 0.5538, 0.3902, 0.4194], ["O", 0.8315, 0.0454, 0.0109], ["O", 0.9429, 0.8305, 0.1391], ["Ca", 0.8462, 0.7403, 0.7564], ["O", 0.6562, 0.7278, 0.7148], ["Al", 0.3689, 0.1383, 0.0794], ["O", 0.8416, 0.0252, 0.783], ["O", 0.3527, 0.8437, 0.0395], ["O", 0.076, 0.1454, 0.756], ["Al", 0.4996, 0.545, 0.0472], ["O", 0.0071, 0.6194, 0.2196], ["O", 0.4496, 0.3145, 0.8019], ["Al", 0.3105, 0.9395, 0.2775], ["Al", 0.9732, 0.1233, 0.369], ["O", 0.9526, 0.2815, 0.6528], ["O", 0.7973, 0.8296, 0.9383], ["O", 0.2321, 0.6499, 0.2252], ["Al", 0.4152, 0.4513, 0.8063], ["O", 0.0642, 0.2447, 0.4112], ["O", 0.5958, 0.3163, 0.5615], ["O", 0.6058, 0.135, 0.7517], ["O", 0.6443, 0.2529, 0.9762], ["O", 0.6016, 0.4352, 0.0514], ["Al", 0.067, 0.4015, 0.4137]]}, "run_times": ["r²SCAN and HSE06 on the channel's crystal in our DFT code (4 atoms): 11 s on 16 vCPUs (Intel Xeon).", "melt and quench of the insulator on the channel with PET-MAD, 10 runs (302 atoms): 828 to 2,886 s each on 16 vCPUs (AMD EPYC, Intel Xeon).", "r²SCAN relaxation of the stack in our DFT code, 10 runs (392 atoms): 295 to 437 s each on 16 vCPUs (AMD EPYC, Intel Xeon).", "melt, quench and vibrations of the glass with PET-MAD, on its energy's gradient, 6 runs (125 atoms): 2,494 to 4,776 s each on 4 vCPUs (AMD EPYC, Intel Xeon).", "r²SCAN relaxation of the glass in our DFT code, 6 runs (125 atoms): 129 to 292 s each on 16 vCPUs (AMD EPYC, Intel Xeon).", "levels of the glass in our DFT code, once with HSE06 and twice with dielectric-dependent PBE0, 6 runs (125 atoms): 138 to 217 s each on 16 vCPUs (AMD EPYC)."]}